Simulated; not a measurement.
{"formula": "C14H30CuN8O2S2", "space_group": "P-1", "property": "magnetic ground state among collinear orders", "method": {"name": "r²SCAN+rVV10", "program": "dft", "known_error": "On insulators without a U in our tests, it told rightly whether a magnet has a net moment or is an antiferromagnet in 124 of 135, missed measured ordered moments by 0.4 μB on average, and gave an order to 9 of 22 that really have none. Its competing phases and elements may have used any of our builds. Put on one zero, their energies agreed within 0.13 meV per atom in nine of ten, but about one magnetic run in fifty ended in another state."}, "notes": ["The moments are spins alone, and a site's is that within a sphere whose radius is about 0.4 of its atom's shortest bond.", "A label such as N1 counts that element's sites, in the structure's order.", "Without a U, the gap in r²SCAN+rVV10 of a compound with moments on an open d shell can be several times too narrow."], "caution": "Some of these results are doubtful; see the notes after them.", "values": {"magnetic_order": "ferromagnetic", "kind_of_order_is_decided_in_this_method": false, "net_moment_μB_per_formula_unit": 1.0, "magnetisation_T": 0.024, "site_moments_μB": {"Cu": 0.59, "N1": 0.04, "N2": 0.04}, "list_of_orders": [{"order": "spins opposed in none of the Cu–Cu pairs at 6.94 Å, all at 9.19 Å and none at 9.37 Å", "energy_meV_per_magnetic_atom": -0.6}, {"order": "spins opposed in none of the Cu–Cu pairs at 6.94 Å, all at 9.19 Å and all at 9.37 Å", "energy_meV_per_magnetic_atom": -0.6}, {"order": "spins opposed in all of the Cu–Cu pairs at 6.94 Å, all at 9.19 Å and none at 9.37 Å", "energy_meV_per_magnetic_atom": -0.5}, {"order": "spins opposed in all of the Cu–Cu pairs at 6.94 Å, all at 9.19 Å and all at 9.37 Å", "energy_meV_per_magnetic_atom": -0.5}, {"order": "parallel spins", "energy_meV_per_magnetic_atom": 0}]}, "structure": {"cell": {"a": 6.943, "b": 9.193, "c": 9.402, "alpha": 112.72, "beta": 106.79, "gamma": 103.03}, "sites": [["Cu", "1a", 0, 0, 0], ["C", "2i", 0.0252, 0.04, 0.3355], ["C", "2i", 0.026, 0.7703, 0.1497], ["C", "2i", 0.0324, 0.2848, 0.2812], ["C", "2i", 0.0303, 0.6793, 0.8664], ["C", "2i", 0.2904, 0.2207, 0.7829], ["C", "2i", 0.3527, 0.391, 0.7832], ["C", "2i", 0.4312, 0.7823, 0.6078], ["O", "2i", 0.4224, 0.5426, 0.1771], ["N", "2i", 0.0559, 0.2303, 0.0154], ["N", "2i", 0.055, 0.9024, 0.79], ["N", "2i", 0.0579, 0.1418, 0.7353], ["N", "2i", 0.36, 0.7131, 0.4589], ["H", "2i", 0.0186, 0.3618, 0.8756], ["H", "2i", 0.0358, 0.4579, 0.1795], ["H", "2i", 0.0217, 0.9046, 0.5601], ["H", "2i", 0.032, 0.6544, 0.6283], ["H", "2i", 0.2025, 0.089, 0.3848], ["H", "2i", 0.2033, 0.8318, 0.2078], ["H", "2i", 0.2096, 0.3334, 0.3478], ["H", "2i", 0.2075, 0.7287, 0.9336], ["H", "2i", 0.221, 0.2977, 0.0733], ["H", "2i", 0.2204, 0.9388, 0.828], ["H", "2i", 0.2528, 0.3748, 0.6597], ["H", "2i", 0.3245, 0.4847, 0.8806], ["H", "2i", 0.3303, 0.1324, 0.6893], ["H", "2i", 0.3943, 0.2402, 0.9075], ["H", "2i", 0.3999, 0.6085, 0.278], ["S", "2i", 0.4679, 0.1195, 0.1845]], "relaxed_in": "r²SCAN+rVV10", "starting_structure": "a measured one from the Crystallography Open Database"}, "ground_state": {"method": "r²SCAN+rVV10", "program": "dft", "energy_above_hull_meV_per_atom": 180}, "notes_on_the_results": {"notes": ["By their coarse meshes of k-points, the list's energies can be several meV off.", "The lowest orders that were compared lie within 1 meV per magnetic atom of each other, so in this method the crystal would order only below about 10 K, if at all, unless other pairs of spins couple more strongly.", "Its volume ends 6% smaller than in the measured structure from which it began. The calculation leaves out thermal and zero-point expansion.", "The magnetic order is undecided, since the lowest states are too close to rank with confidence. One of them has opposed spins and no net moment, and the values are for another.", "No state is clearly lower than this one, of those found from nine collinear starts. The list's distances and energies, per Cu, are from rougher runs with fewer k-points, on the structure relaxed from parallel spins. With the full k-points, and relaxed only where that promised a gain, the best other state lies 0.6 meV per Cu lower. That is so slight that parallel spins are shown by convention. The gap depends on the order: in r²SCAN+rVV10 and on the same k-points, another state, with opposed spins and no net moment, has a gap that is 0.11 eV wider. The list leaves out further states, from −0.1 up."]}}